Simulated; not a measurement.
{"formula": "Ba6PdAgAu2", "space_group": "R3", "property": "relaxed structure and formation energy", "method": {"name": "r²SCAN", "program": "dft", "known_error": "On alloys and other crystals with few anions or none in our tests, it missed measured formation enthalpies by 0.05 eV per atom and volumes by 1.5% on average. Its competing phases and elements may have used any of our builds. Put on one zero, their energies agreed within 0.13 meV per atom in nine of ten, but about one magnetic run in fifty ended in another state."}, "notes": ["A learned potential took the relaxation's first steps, and DFT finished it. No distortion of lower symmetry was looked for, except any that an order of spins or orbitals brings, so the crystal may be unstable against one.", "The values with spin–orbit coupling rest on a further run, with no atom moved. All the others leave it out.", "The hull is built from a list of measured and predicted phases of these elements, in the same method. Most of those were relaxed by a learned potential and then loosely by DFT, which in a few left the potential's cell as it was.", "In our tests the cohesive energies of 22 transition metals missed by 0.4 eV per atom on average, and a compound carries its elements' errors in proportion.", "The states at the Fermi level are averaged over about 0.1 eV.", "A label such as Ba1 counts that element's sites, in the structure's order.", "The formation energy is relative to bcc Ba, fcc Pd (ferromagnetic in r²SCAN, unlike the real metal; the moments lower that metal by about 10 meV per Pd atom), fcc Ag and fcc Au.", "Our list of phases has no other structure of this formula, so none was compared."], "structure": {"cell": {"a": 8.14, "c": 22.916}, "sites": [["Ba", "9b", 0.0038, 0.3287, 0], ["Ba", "9b", 0.0061, 0.6892, 0.8383], ["Pd", "3a", 0, 0, 0.9224], ["Ag", "3a", 0, 0, 0.4222], ["Au", "3a", 0, 0, 0.2516], ["Au", "3a", 0, 0, 0.7463]], "relaxed_in": "r²SCAN", "before_relaxation": {"source": "a calculated one from the Alexandria database", "space_group": "R3", "cell": {"a": 8.198, "c": 23.051}, "sites": [["Ba", "9b", 0.0009, 0.3262, 0], ["Ba", "9b", 0.0058, 0.6861, 0.8383], ["Pd", "3a", 0, 0, 0.9215], ["Ag", "3a", 0, 0, 0.4211], ["Au", "3a", 0, 0, 0.2526], ["Au", "3a", 0, 0, 0.7473]]}}, "values": {"formation_energy_eV_per_atom": -0.483, "energy_above_hull_meV_per_atom": 35, "cohesive_energy_eV_per_atom": 3.09, "band_gap_eV": 0.0, "states_at_fermi_level_per_eV_per_atom": 0.65, "unenhanced_sommerfeld_coefficient_mJ_per_K2_per_mol_of_atoms": 1.53, "density_g_per_cm3": 5.43, "volume_Å3_per_atom": 43.84, "magnetic_order": "none", "formation_energy_with_spin_orbit_eV_per_atom": -0.478, "band_gap_with_spin_orbit_eV": 0.0, "states_at_fermi_level_with_spin_orbit_per_eV_per_atom": 0.66, "dimensions_of_bonding": 3, "is_polar": true, "nearest_neighbours_Å": {"Ba–Pd": 3.2, "Ba–Au": 3.3, "Ba–Ag": 3.4}, "neighbours": {"Ba1": "1 Pd at 3.20 Å, 2 Au at 3.30 and 3.31 Å and 1 Ag at 3.40 Å", "Ba2": "1 Pd at 3.20 Å, 2 Au at 3.31 Å and 1 Ag at 3.41 Å", "Pd": "6 Ba at 3.20 Å [octahedron]", "Ag": "6 Ba (3 at 3.40 and 3 at 3.41 Å)", "Au1": "6 Ba (3 at 3.30 and 3 at 3.31 Å) [octahedron, angles 86 to 92°]", "Au2": "6 Ba at 3.31 Å [octahedron, angles 84 to 93°]"}, "shortest_distances_of_other_pairs_Å": {"Ag–Au": 3.91}, "lowest_mixture_of_other_formulas": [{"formula": "Ba6PdAu2", "space_group": "Pnnm", "share_of_atoms": 0.45, "formation_energy_eV_per_atom": -0.531, "structure_is_from": "Alexandria"}, {"formula": "Ba4AgAu3", "space_group": "Pm", "share_of_atoms": 0.267, "formation_energy_eV_per_atom": -0.66, "structure_is_from": "OQMD"}, {"formula": "Ba2Pd", "space_group": "R3m", "share_of_atoms": 0.15, "formation_energy_eV_per_atom": -0.452, "structure_is_from": "OQMD"}, {"formula": "BaAg", "space_group": "Pnma", "share_of_atoms": 0.133, "formation_energy_eV_per_atom": -0.267, "structure_is_from": "the Materials Project"}], "energy_above_that_mixture_meV_per_atom": 35}, "notes_on_the_results": {"notes": ["No lower state came from starting with parallel spins."]}, "run_times": {"relaxation_and_ground_state": ["The learned potential PET-MAD, first guess at the structure, which DFT may not use (10 atoms): 10 s on 4 vCPUs (AMD EPYC).", "r²SCAN single point, 2 runs (10 atoms): 19 s (98 k-points, light settings) and 39 s (25 k-points, spin-polarised) on 4 vCPUs (AMD EPYC).", "r²SCAN single point, 2 runs (10 atoms, 98 k-points, spin-polarised, light settings): 15 to 17 s each on 16 vCPUs (AMD EPYC).", "r²SCAN relaxation, 2 runs (10 atoms): 18 s (6×6×6 k-mesh, 2 steps) and 20 s (98 k-points, 6 steps) on 16 vCPUs (AMD EPYC).", "r²SCAN single point with band energies (10 atoms, 100 k-points, bands at 90 k-points): 26 s on 16 vCPUs (AMD EPYC).", "r²SCAN single point with density of states (10 atoms, 50 k-points, 400-point k-mesh for the density of states): 17 s on 16 vCPUs (AMD EPYC).", "r²SCAN+SOC single point with density of states (10 atoms, 50 k-points, 400-point k-mesh for the density of states): 62 s on 16 vCPUs (AMD EPYC).", "Together these used 51 vCPU-minutes."]}}